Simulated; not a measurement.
{"formula": "Ba3SrCa2Te6", "space_group": "C2/m", "property": "Seebeck coefficient against doping and temperature", "of": {"carriers": "holes"}, "method": {"name": "Boltzmann equation at a constant relaxation time, on HSE06's bands with spin–orbit coupling, as our own script fitted them to its levels and r²SCAN's", "program": "The DFT code and BoltzTraP2 26.3.1", "known_error": "In our only tests with gaps over 1 eV in r²SCAN, on three oxides and TiCoSb, whose gaps reach 2.2 eV, it fell short of all 14 measured coefficients, typically by a third. Our checks add no k-points between the lines that a note describes, so a value can occasionally be off by several times what they show, above all where many bands cross near an edge, as in a supercell."}, "notes": ["Each mass is that of one parabolic band with as many holes and the same conductivity or Seebeck coefficient.", "The values without an axis are for grains of all orientations side by side. In so low a symmetry the axes are the conductivity's principal ones, which are found anew at each doping and temperature.", "While one sign of carrier conducts, the coefficient depends on how the relaxation time changes with energy, and not on its length. The second set of values has scattering in proportion to the density of states, which in doped crystals missed measurements by more, nearly always falling short, and sometimes had the wrong sign.", "The highest power factor is sought among the dopings of 10¹⁷ to 10²¹ per cm³ that give the coefficient the carriers' own sign, and leave the Fermi level within 0.5 eV of the gap.", "Doping only moves the Fermi level in the static crystal's bands, which is crude at 10²¹ per cm³. Phonon drag and polarons are left out, and whether the crystal can be so doped or so heated isn't calculated.", "The remaining notes are on the crystal's structure and ground state.", "The gap in r²SCAN+rVV10 is typically 20 to 30% too narrow, by our tests.", "With spin–orbit coupling a gap in r²SCAN+rVV10 is usually too narrow, so it needn't be nearer the real one than the gap without."], "values": {"net_doping_per_cm3": [1e+18, 1e+19, 1e+20, 1e+21], "seebeck_coefficient_microvolt_per_K": {"300 K": [440, 254, 102, 26], "600 K": [550, 354, 173, 52], "900 K": [610, 412, 223, 77]}, "seebeck_coefficient_with_scattering_by_density_of_states_microvolt_per_K": {"300 K": [351, 173, 60, 1], "600 K": [470, 278, 113, 7], "900 K": [534, 338, 156, 17]}, "seebeck_coefficient_by_axis_microvolt_per_K": {"best conducting": {"300 K": [424, 240, 103, 25], "600 K": [543, 348, 172, null], "900 K": [607, 410, 226, 83]}, "second": {"300 K": [450, 261, 103, 28], "600 K": [553, 357, 173, null], "900 K": [613, 415, 223, 76]}, "third": {"300 K": [451, 262, 100, 26], "600 K": [554, 357, 174, 49], "900 K": [609, 412, 221, 72]}}, "conductivity_over_relaxation_time_1e18_per_ohm_m_s": {"300 K": [0.054, 0.53, 5.0, 36], "600 K": [0.049, 0.49, 4.7, 34], "900 K": [0.045, 0.45, 4.3, 32]}, "conductivity_over_relaxation_time_by_axis_1e18_per_ohm_m_s": {"best conducting": {"300 K": [0.061, 0.58, 5.0, 37], "600 K": [0.051, 0.5, 4.7, 35], "900 K": [0.045, 0.45, 4.3, 33]}, "second": {"300 K": [0.051, 0.51, 5.0, 36], "600 K": [0.049, 0.48, 4.7, 35], "900 K": [0.045, 0.45, 4.3, 32]}, "third": {"300 K": [0.05, 0.51, 5.0, 34], "600 K": [0.049, 0.48, 4.7, 33], "900 K": [0.045, 0.44, 4.3, 30]}}, "undoped_seebeck_coefficient_microvolt_per_K": {"900 K": -309}, "undoped_seebeck_coefficient_with_scattering_by_density_of_states_microvolt_per_K": {"900 K": -166}, "undoped_seebeck_coefficient_by_axis_microvolt_per_K": {"best conducting": {"900 K": -308}, "second": {"900 K": -312}, "third": {"900 K": -307}}, "undoped_conductivity_over_relaxation_time_1e18_per_ohm_m_s": {"900 K": 4.5e-05}, "undoped_conductivity_over_relaxation_time_by_axis_1e18_per_ohm_m_s": {"best conducting": {"900 K": 4.6e-05}, "second": {"900 K": 4.5e-05}, "third": {"900 K": 4.5e-05}}, "undoped_carriers_of_each_sign_per_cm3": {"900 K": 390000000000000.0}, "fermi_level_below_the_valence_band_top_eV": {"300 K": [-0.06, 0.01, 0.11, 0.39], "600 K": [-0.19, -0.06, 0.08, 0.38], "900 K": [-0.34, -0.16, 0.04, 0.36]}, "conductivity_mass_in_electron_masses": {"300 K": [0.52, 0.53, 0.56, 0.79], "600 K": [0.57, 0.57, 0.6, 0.83], "900 K": [0.63, 0.63, 0.65, 0.89]}, "seebeck_mass_in_electron_masses": {"300 K": [0.66, 0.7, 0.79, 0.88], "600 K": [0.77, 0.78, 0.82, 0.88], "900 K": [0.82, 0.82, 0.84, 0.89]}, "highest_power_factor_over_relaxation_time_1e10_W_per_m_K2_s": {"300 K": 5.3, "600 K": 15, "900 K": 25}, "doping_at_that_power_factor_per_cm3": {"300 K": 7e+19, "600 K": 2e+20, "900 K": 3e+20}, "seebeck_coefficient_at_that_power_factor_microvolt_per_K": {"300 K": 121, "600 K": 135, "900 K": 146}, "gap_of_these_bands_eV": 1.93}, "structure": {"cell": {"a": 20.774, "b": 4.76, "c": 9.539, "beta": 103.43}, "sites": [["Ba", "2a", 0, 0, 0], ["Ba", "4i", 0.3341, 0, 0.6678], ["Sr", "2c", 0, 0, 0.5], ["Ca", "4i", 0.3321, 0, 0.165], ["Te", "4i", 0.1645, 0, 0.5994], ["Te", "4i", 0.1722, 0, 0.0693], ["Te", "4i", 0.4934, 0, 0.2552]], "relaxed_in": "r²SCAN+rVV10", "starting_structure": "a calculated one from the Alexandria database"}, "ground_state": {"method": "r²SCAN+rVV10", "program": "dft", "energy_above_hull_meV_per_atom": 23, "magnetic_order": "none"}, "notes_on_the_results": {"notes": ["The bands are r²SCAN's, corrected by a fit to HSE06's own levels at 36 k-points. Near the edges the fit misses a point that is left out of it by about 2 meV, on average.", "The bands have a gap of 1.93 eV, against a gap of 1.62 eV in r²SCAN with spin–orbit coupling.", "Within 0.3 eV of their top, the valence bands have maxima at Γ (one valley) and at Γ (one valley, 0.04 eV lower).", "The sums count the calculated bands' states within 1.2 eV of the band edges, with BoltzTraP2's limit on the Fermi function's argument (fd._FD_XMAX) set to 60. For the second set, our script finds the mean squared velocity at each energy in bins of 0.005 meV, on up to eight randomly shifted k-meshes.", "BoltzTraP2 interpolated the bands from 1,464 k-points that symmetry leaves distinct, and misses further points near the edges by about 1 meV. The crystal's lattice planes lie up to 10.1 Å apart, so each k-point near a band edge was put on a line of 16 across the zone, at right angles to those planes. As a check, the sums were repeated with lines of half as many, and with a Fourier series that is smoother from one line to the next, each time with other random shifts. That changes the given tables of Seebeck coefficients and conductivities by 5% or less, with a coefficient's size taken as at least 86 μV/K and at most 500. Any that it changes by over 5%, or doesn't give, is null, as is an axis's coefficient wherever its conductivity is. So is any mass or power factor that rests on one, or itself changes by over 10%, or whose best doping isn't settled.", "The undoped values hang on the gap, and the coefficient above all on the assumption that electrons and holes have the same relaxation time. At 900 K they hold only for a perfect crystal, since a real one's defects can outnumber so few carriers. At 300 and 600 K so few carriers cross the gap that they aren't given."]}, "run_times": {"this_property": ["r²SCAN single point, 2 runs (12 atoms): 13 s (24 k-points) and 35 s (96 k-points) on 4 vCPUs (AMD EPYC).", "r²SCAN single point with band energies, 2 runs (12 atoms, 24 k-points): 13 s (bands at 74 k-points) and 13 s (bands at 44 k-points) on 16 vCPUs (AMD EPYC).", "r²SCAN single point with band energies (12 atoms, 24 k-points, bands at 11 k-points): 13 s on 4 vCPUs (AMD EPYC).", "r²SCAN+SOC single point with band energies, 8 runs (12 atoms, 24 k-points): from 10 s (bands at 5 k-points) to 1.8 min (bands at 84 k-points) on 16 vCPUs (Intel Xeon), summing to 8.1 min.", "Gaussian-process model of a hybrid's correction to the bands, 3 runs: 2 s each on 4 vCPUs (AMD EPYC), summing to 6 s.", "HSE06+SOC single point with band energies, 3 runs (12 atoms, 10 k-points, light settings): from 1.8 min (bands at 9 k-points) to 3.3 min (bands at 12 k-points) on 32 vCPUs (Intel Xeon), summing to 8.0 min.", "r²SCAN+SOC single point with band energies, 11 runs (12 atoms, 24 k-points): from 71 s to 5.7 min (both of those: bands at 97 k-points) on 16 vCPUs (Intel Xeon), summing to 25 min.", "BoltzTraP2, band interpolation and Boltzmann transport, 3 runs (12 atoms, 11 bands): from 12 s (740 irreducible k-points) to 18 s (1,464 irreducible k-points) on 4 vCPUs (AMD EPYC), summing to 47 s.", "BoltzTraP2, band interpolation and search for valleys (12 atoms, 11 bands, 407 irreducible k-points): 3 s on 4 vCPUs (AMD EPYC).", "Together these used 13 vCPU-hours."]}}